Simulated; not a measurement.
{"formula": "Ba3ZnAl4", "space_group": "Pmmn", "property": "electric field gradients and quadrupole couplings", "method": {"name": "r²SCAN", "program": "dft", "known_error": "In our tests on 74 crystals, 83 quadrupole couplings of various elements lay typically 10% from the measured ones, and within 25% four times in five, though small ones can be far off."}, "notes": ["The gradients are for atoms at rest. Vzz is the tensor's principal value of largest size. A coupling is the size of eQVzz/h, for the isotope's tabulated quadrupole moment Q (Stone, IAEA, INDC(NDS)-0833, 2021). A site's number counts its element's sites in the structure's order."], "caution": "Some of these results are doubtful; see the notes after them.", "values": {"sites": {"Ba1": {"Vzz_1e21_V_per_m2": 21.7, "asymmetry": 0.45, "isotope": "137Ba", "quadrupole_coupling_size_MHz": 124, "highest_NQR_line_MHz": 63.9}, "Ba2": {"Vzz_1e21_V_per_m2": -9.94, "asymmetry": 0.42, "isotope": "137Ba", "quadrupole_coupling_size_MHz": 56.7, "highest_NQR_line_MHz": 29.2}, "Zn": {"Vzz_1e21_V_per_m2": 5.89, "asymmetry": 0.92, "isotope": "67Zn", "quadrupole_coupling_size_MHz": 17.4, "highest_NQR_line_MHz": 4.65}, "Al1": {"Vzz_1e21_V_per_m2": -0.74, "asymmetry": 0.64, "Vzz_axis": "at 63° to its shortest bond (to Zn)", "isotope": "27Al", "quadrupole_coupling_size_MHz": 2.61, "highest_NQR_line_MHz": 0.733}, "Al2": {"Vzz_1e21_V_per_m2": -1.62, "asymmetry": 0.95, "Vzz_axis": "along c", "isotope": "27Al", "quadrupole_coupling_size_MHz": 5.76, "highest_NQR_line_MHz": 1.53}}}, "structure": {"origin_choice": 2, "cell": {"a": 6.22, "b": 12.941, "c": 6.259}, "sites": [["Ba", "2a", 0.25, 0.25, 0.0268], ["Ba", "4e", 0.25, 0.5034, 0.6904], ["Zn", "2b", 0.25, 0.75, 0.8213], ["Al", "4e", 0.25, 0.6439, 0.1898], ["Al", "4f", 0.5094, 0.25, 0.5237]], "relaxed_in": "r²SCAN", "starting_structure": "a calculated one from the Alexandria database"}, "ground_state": {"method": "r²SCAN", "program": "dft", "energy_above_hull_meV_per_atom": 18, "magnetic_order": "none"}, "notes_on_the_results": {"notes": ["By Löwdin's projections, Al1's p orbital along the axis of Vzz holds 0.84 electrons, and the two across it 0.79 each on average; Al2's p orbital along the axis of Vzz holds 0.86 electrons, and the two across it 0.74 each on average. These counts move charge from anions to cations, so they compare only between sites with like neighbours, and to about 0.03 electron. In our tests an imbalance of under 0.2 electron followed the gradient poorly.", "At Ba1, Ba2 and Zn, a coarser mesh of k-points may change the gradient by up to a quarter, or by 0.04 × 10²¹ V/m² where it is small.", "Where the asymmetry is near 1, Vzz's sign and axis say little."]}, "run_times": {"this_property": ["r²SCAN single point with electric field gradients, 2 runs (16 atoms): 11 s (180 k-points) and 17 s (384 k-points) on 16 vCPUs (AMD EPYC).", "r²SCAN single point (16 atoms, 180 k-points): 15 s on 16 vCPUs (AMD EPYC).", "Together these used 11 vCPU-minutes."]}}